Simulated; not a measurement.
{"formula": "KNa2CuH4", "space_group": "I-4", "property": "effective masses", "method": {"name": "r²SCAN without spin–orbit coupling or phonons, as the bare bands' conductivity masses, averaged over each edge's carriers at 300 K", "program": "The DFT code and BoltzTraP2 26.3.1", "known_error": "In our tests against HSE06 with spin–orbit coupling, r²SCAN's mean masses were 8% off for the electrons of 12 semiconductors and 13% off for the holes of nine, which were mostly too light."}, "notes": ["A carrier's mass is the harmonic mean over directions.", "The distance to the next band is the least at one k-point, among the states within 0.1 eV of the edge.", "Coordinates of k are in the reciprocal axes of the conventional cell.", "The remaining notes are on the crystal's structure and ground state.", "The gap in r²SCAN is typically 20 to 30% too narrow, by our tests."], "values": {"electron_mass_mₑ": 0.82, "electron_masses_by_direction_mₑ": {"in the ab plane": 0.8, "along c": 0.85}, "electron_density_of_states_mass_mₑ": 1.3, "effective_density_of_conduction_states_at_300_K_per_cm3": 3.9e+19, "conduction_bottom_at": "zone-boundary point k = (0.5, 0.5, 0)", "distance_to_the_next_conduction_band_eV": 1.4, "hole_mass_mₑ": 1.5, "hole_masses_by_direction_mₑ": {"in the ab plane": 4.8, "along c": 0.61}, "hole_density_of_states_mass_mₑ": 2.8, "effective_density_of_valence_states_at_300_K_per_cm3": 1.1e+20, "valence_top_at": "Γ", "distance_to_the_next_valence_band_eV": 0.58}, "structure": {"cell": {"a": 5.214, "c": 8.966}, "sites": [["K", "2a", 0, 0, 0], ["Na", "2b", 0, 0, 0.5], ["Na", "2c", 0, 0.5, 0.25], ["Cu", "2d", 0, 0.5, 0.75], ["H", "8g", 0.1595, 0.2748, 0.661]], "relaxed_in": "r²SCAN", "starting_structure": "a calculated one from the Alexandria database"}, "ground_state": {"method": "r²SCAN", "program": "dft", "energy_above_hull_meV_per_atom": 89, "magnetic_order": "none"}, "run_times": {"this_property": ["r²SCAN single point with band energies, 2 runs (8 atoms, 75 k-points): 12 s (bands at 54 k-points) and 16 s (bands at 67 k-points) on 4 vCPUs (Intel Xeon).", "r²SCAN single point with band energies, 4 runs (8 atoms, 75 k-points): from 7 s to 13 s (both of those: bands at 320 k-points) on 16 vCPUs (Intel Xeon), summing to 38 s.", "BoltzTraP2, band interpolation and Boltzmann transport (8 atoms, 2 bands, 630 irreducible k-points): 27 s on 4 vCPUs (Intel Xeon).", "Together these used 14 vCPU-minutes."]}}